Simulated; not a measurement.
{"formula": "C10H19NO", "space_group": "P2_1", "property": "Bader charges", "method": {"name": "r²SCAN+rVV10, with Bader's analysis of the density", "program": "our DFT code", "known_error": "In our tests on over 100 crystals, our DFT code's and VASP's mean charges of an element differed by 0.01 e in the median, and by about 0.3 e at most, in perchlorates, where our DFT code's match a calculation with all the electrons."}, "notes": ["Sites are numbered by element in the order of the structure's list, and are given only where an element's atoms differ by 0.05 e or more.", "A Bader charge is not an oxidation state: in a salt it's usually smaller, and in an alloy it also counts how the atoms share the space.", "Our own script averages the atoms' charges, and gives any maximum of the density on a bond between two like atoms of a non-metal or metalloid to those atoms.", "The remaining notes are on the crystal's structure and ground state.", "In a crystal of molecules, the gap in r²SCAN+rVV10 was typically 35 to 45% narrower than by G₀W₀ in our tests."], "values": {"mean_charges_e": {"C": 0.2, "H": 0.03, "O": -1.27, "N": -1.31}, "charges_of_unlike_sites_e": {"C1": 0.01, "C2": 0.02, "C3": 0.4, "C4": 0.02, "C5": 0.04, "C6": 0.01, "C7": 0.02, "C8": 1.51, "C9": -0.02, "C10": -0.01, "H1": 0.0, "H2": 0.02, "H3": -0.01, "H4": 0.48, "H5": 0.0, "H6": 0.0, "H7": 0.02, "H8": -0.01, "H9": 0.01, "H10": -0.01, "H11": 0.0, "H12": 0.03, "H13": 0.01, "H14": 0.0, "H15": 0.0, "H16": 0.0, "H17": 0.01, "H18": 0.01, "H19": 0.03}, "mean_basin_volumes_Å3": {"C": 8.0, "H": 6.4, "O": 15.9, "N": 12.3}}, "structure": {"cell": {"a": 5.01, "b": 8.633, "c": 10.852, "beta": 98.52}, "sites": [["C", "2a", 0.0208, 0, 0.2575], ["C", "2a", 0.101, 0.8017, 0.4458], ["C", "2a", 0.1275, 0.5552, 0.314], ["C", "2a", 0.1685, 0.0134, 0.1438], ["C", "2a", 0.19, 0.8617, 0.0704], ["C", "2a", 0.2008, 0.9425, 0.3772], ["C", "2a", 0.2448, 0.6477, 0.4294], ["C", "2a", 0.2873, 0.7326, 0.1605], ["C", "2a", 0.2897, 0.4098, 0.2963], ["C", "2a", 0.3732, 0.8806, 0.9717], ["H", "2a", 0.0143, 0.3321, 0.9744], ["H", "2a", 0.0781, 0.0214, 0.6745], ["H", "2a", 0.059, 0.6145, 0.7243], ["H", "2a", 0.1036, 0.1897, 0.8239], ["H", "2a", 0.1173, 0.287, 0.5819], ["H", "2a", 0.0663, 0.0975, 0.0774], ["H", "2a", 0.156, 0.4251, 0.7648], ["H", "2a", 0.1305, 0.8271, 0.5456], ["H", "2a", 0.1965, 0.3449, 0.2147], ["H", "2a", 0.2296, 0.0394, 0.4426], ["H", "2a", 0.2354, 0.5733, 0.5103], ["H", "2a", 0.2991, 0.9717, 0.906], ["H", "2a", 0.2994, 0.3348, 0.3779], ["H", "2a", 0.3882, 0.7731, 0.92], ["H", "2a", 0.3727, 0.0584, 0.1735], ["H", "2a", 0.4029, 0.9165, 0.3558], ["H", "2a", 0.459, 0.6697, 0.4266], ["H", "2a", 0.4236, 0.4129, 0.985], ["H", "2a", 0.4945, 0.44, 0.2829], ["O", "2a", 0.4698, 0.2082, 0.804], ["N", "2a", 0.0893, 0.6533, 0.2028]], "relaxed_in": "r²SCAN+rVV10", "starting_structure": "a measured one from the Crystallography Open Database"}, "ground_state": {"method": "r²SCAN+rVV10", "program": "our DFT code", "energy_above_hull_meV_per_atom": 74, "magnetic_order": "none"}, "notes_on_the_results": {"notes": ["The remaining notes are on the crystal's structure and ground state.", "Its volume ends 9% smaller than in the measured structure from which it began. The calculation leaves out thermal and zero-point expansion."]}, "run_times": {"this_property": ["Our DFT code, r²SCAN+rVV10 single point with Bader charges (62 atoms, 90 k-points): 30 s on 16 vCPUs (AMD EPYC)."]}}